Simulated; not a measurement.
{"formula": "GdZrSb", "space_group": "I4/mmm", "property": "orbital make-up of the electronic states", "method": {"name": "r²SCAN+rVV10, with Löwdin's projections of the states", "program": "our DFT code", "known_error": "In our tests on 61 crystals, our DFT code and VASP agreed within 0.05 eV on a centre and 1 point on a share nine times in ten, but another choice of orbitals often changes a share by 10 to 60% of itself, and typically moves a centre by 0.1 eV, or by 0.3 for an early metal's d and 0.7 for a metal's p."}, "notes": ["Our DFT code projects the states on free atoms' orbitals, made orthogonal by Löwdin's method, and our own script averages over energy, so counts and shares are approximate.", "A shell's centre is the mean energy of the middle 80% of its filled states, over all its element's atoms, and its marks are the means around their 10% and 90% points. Its count includes its share of the bonds, so a formally empty shell has one too.", "r²SCAN puts Gd's filled 4f states about 3 eV too high, and its empty ones too low.", "Energies are from the Fermi level, and states are counted down to −12 eV, or −17 for Gd 5d, Zr 4d, Sb 5s and Sb 5p. A shell may have gaps between its marks, so its centre is a mean and needn't be a level. Weight in a distant band can pull a mark far out, and the centre too.", "Densities of states are of both spins, and are converged to about 5%, except beside narrow peaks and in dips. Those at the Fermi level are averaged over about 0.1 eV, so beside a steep edge they take in its tail.", "The rest of the states lies in shells that aren't named, such as most elements' outer s, or in no orbital, as between the atoms. Most metals' empty p shells aren't projected on, so their neighbours' counts and shares take in part of that weight.", "The d shell of Gd is wide enough to take in part of the neighbours' states, so its weight in the filled states and at the Fermi level can be too high.", "These states are calculated without spin–orbit coupling, which would split Gd 4f and Sb 5p."], "caution": "The crystal's structure or ground state is in some doubt; see the notes after the results.", "values": {"filled_shells": {"Gd 5d": {"electrons_per_atom": 2.3, "centre_eV": -2.15, "lower_mark_eV": null, "upper_mark_eV": -0.3}, "Gd 4f": {"electrons_per_atom": 7.0, "centre_eV": -5.68, "lower_mark_eV": -5.7, "upper_mark_eV": -5.6}, "Zr 4d": {"electrons_per_atom": 3.2, "centre_eV": -1.5, "lower_mark_eV": -4.5, "upper_mark_eV": -0.3}, "Sb 5s": {"electrons_per_atom": 1.4, "centre_eV": -10.01, "lower_mark_eV": -10.5, "upper_mark_eV": -8.9}, "Sb 5p": {"electrons_per_atom": 3.7, "centre_eV": -3.31, "lower_mark_eV": -4.6, "upper_mark_eV": -2.1}}, "states_at_the_fermi_level_per_eV_per_atom": 0.61, "mean_states_per_eV_per_atom_in_ranges_from_the_fermi_level": {"−1.5 to 0 eV": 0.77, "−0.3 to 0 eV": 0.77, "0 to 0.3 eV": 0.6, "0 to 1.5 eV": 1.36}, "shares_at_the_fermi_level_percent": {"Zr 4d": 52, "Gd 5d": 35, "Sb 5p": 3, "Gd 4f": 1, "the rest": 8}, "states_at_the_fermi_level_per_eV_per_atom_of_its_element": {"Gd 5d": 0.64, "Gd 4f": 0.023, "Zr 4d": 0.95, "Sb 5s": 0.009, "Sb 5p": 0.059}}, "structure": {"cell": {"a": 4.267, "c": 16.85}, "sites": [["Gd", "4e", 0, 0, 0.1787], ["Zr", "4c", 0, 0.5, 0], ["Sb", "4e", 0, 0, 0.3709]], "relaxed_in": "r²SCAN+rVV10", "starting_structure": "a calculated one from the Materials Project"}, "ground_state": {"method": "r²SCAN+rVV10", "program": "our DFT code", "energy_above_hull_meV_per_atom": 0, "magnetic_order": "ferromagnetic", "kind_of_order_is_decided_in_this_method": false}, "notes_on_the_results": {"notes": ["Part of Gd 5d lies far down, among the s bands, which pull its lower mark down to −6.7 eV, so that isn't given as a value.", "Within 1.5 eV of the Fermi level the density of states, per eV and atom and averaged over about 0.1 eV, is highest (7.35) at the upper end of that range. Within 1.5 eV of the Fermi level it is lowest (0.50) at the lower end of that range.", "The remaining notes are on the crystal's structure and ground state.", "The magnetic order is undecided, since the lowest states are too close to rank with confidence.", "r²SCAN+rVV10 can choose the wrong magnetic order in a metal."]}, "run_times": {"this_property": ["Our DFT code, r²SCAN+rVV10 single point with density of states (6 atoms, 9×9×9 k-mesh, 16×16×16 k-mesh for the density of states, spin-polarised): 66 s on 16 vCPUs (AMD EPYC)."]}}